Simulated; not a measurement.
{"film": "ScSi", "face": "ScSi(010)", "precursor": "Sc(Me-amd)3", "co_reactants": ["SiHCl3", "H2"], "abbreviations": {"HMe-amd": "N,N'-dimethylacetamidine, C4H10N2", "Me-amd": "N,N'-dimethylacetamidinate, C4H9N2"}, "about": "A calculated cycle of thermal atomic layer deposition (ALD), in growth on one face of the film itself, so it says nothing of nucleation on another material. Its values are calculated, and use a measurement only where they say so. The precursor and the process may never have been tried, and volatility wasn't calculated. * marks an adsorbed species, (g) a gas and (s) a solid. Formulas show which atoms are joined, and no multiple bonds.", "caveat": "In rev-vdW-DF2's tests of this slab with Cl, CO and an adatom, a finer k-mesh than the energies' moved an energy of adsorption by up to 0.01 eV (0.6%), a wider cell (where the site was the same) by 0.007 eV (0.3%), and more held layers by 0.02 eV (1.1%), where the percentages are of those energies' mean size. Its low work function can bring the program's warning of density in the vacuum, but 7.5 Å more vacuum moved the energies of HN(CH₃)₂, CH₃ and Br by at most 0.001 eV (0.1% of their binding).", "series": ["Thermal ALD on ScSi(010) with SiHCl3 and then H2, in which the metal's precursor changes", "Thermal ALD on ScSi(010) from Sc(Me-amd)3, in which the co-reactant changes", "Thermal ALD from Sc(Me-amd)3 and SiHCl3 and then H2, in which the film or its face changes"], "conditions": "Sc(Me-amd)3 at 10 Pa for 2 s, then SiHCl3 at 100 Pa for 10 s, then H2 at 100 Pa for 10 s, each followed by 5 s in vacuum.", "method": {"slab": "The slab was cut from the crystal at rev-vdW-DF2's lattice (a = 3.975, b = 9.870, c = 3.658 Å), and is 7.6 Å thick, with its lowest 50% of atoms held and Sc and Si outermost. In rev-vdW-DF2 it had the lowest surface energy of 26 endings of 9 low-index faces that aren't polar, each in its smallest cell, at chemical potentials midway between those of the film's equilibria with its two neighbouring solids.", "dft": "Plane-wave PAW DFT in our DFT code. Each adsorbed fragment and each step was calculated alone on a slab about 11 to 14 Å wide. Learned potentials proposed poses and paths, and rev-vdW-DF2 gave the structures and the adsorbates' harmonic vibrations. r²SCAN+rVV10, optB88-vdW and RPBE are single points on those. optB88-vdW is close kin to rev-vdW-DF2, so their agreement shows little. RPBE has no dispersion, and can leave a molecule unbound on those structures, which acts as a false barrier to its landing, so its kinetics means little for bulky precursors.", "network": "The steps were listed by rule: the loss of each ligand, the scissions of small fragments, chosen transfers of H and of ligands, and the ways to volatile products. A step outside that list may be faster. A metal complex or silane that any of our cycles doses is taken only in the pose in which it lands, even where a step makes it on the face. Some have a form that is lower by 0.2 to about 2 eV, so such a step can be far too slow. A larger ligand breaks down only by the one or two routes that a rough search with the learned potential PET-MAD found easiest, and takes H in one order. That choice matters: for one Ru precursor, adding other cycles' carbon fragments cut the growth 7 to 600 times, and the precursor's own deposition thousands of times.", "rates": "Harmonic transition-state theory, on the adsorbates' own modes less a saddle's lowest, with those under 50 cm⁻¹ raised to that, and ideal gases with their full entropy. There's no tunnelling, and equivalent paths count once. Diffusion and a molecule's landing in its adsorbed state are assumed to have no barrier. An atom joins or leaves a solid, with no barrier, as a bare adatom. On a flat face a lone one usually lies well above the solid, so the last ligand may leave more easily at a real step or island. A metal atom can also do so with one of the face's O, as at a kink, and in a further run with one halogen. Either can give etching, which may or may not be real. Where DFT's layers of a compound film's own elements, or of Al or Zn, gather into islands, atoms also pass straight between those and the solids, which can speed etching as well as growth, though a step's values are a lone adatom's. Other atoms first have to leave theirs.", "simulation": "Our own mean-field rate equations, with 15 sites a nm² and nothing fitted to measurements, ran from the clean face for up to 100 cycles. Residues can go on building up for thousands, so even a growth that isn't marked as still changing may later fall, or stop. By-products never return, one with a metal, Si or B but no C or H leaves no faster than its vapour pressure in that functional allows (where it isn't also a reactant, and the calculated solids and 100 Pa of O2 can make it up; RPBE's is often many powers of ten above the others', and can give false etching), and the face keeps its structure. In a cycle, residues stay on top and block the face, and a solid that their chemical potentials favour is only noted. The precursor was also run by itself, on the steps that all its cycles on this face share, and once more with its metal's carbides, nitrides, oxides and phosphides free to grow and one atomic layer of the film within reach. Any carbon of its own can also become graphite, with no barrier, in a third such run, and in no other. In those three its own O, and its N except on a nitride, are crowded as its other fragments are. No other solid has a surface of its own, so the model can miss the growth of an oxide that ends a real window. The cycles ended sooner only where they repeated exactly, or were very slow to integrate. Any others are marked as still changing if their deposit varied by over 5% plus 0.005 atoms a nm² in the last 30, unless they swing. A swing's mean can depend on the time steps. The metal and each calculated compound of the film's two elements can grow, with no barrier to nucleation or to mixing, though a bare metal atom reaches a compound only through its pure solid, and one atomic layer of the earlier film can react in each cycle, or in the whole of a reactant's run by itself. Many windows rest on that depth. Si or B that nothing takes up stays adsorbed, so its dose limits itself by assumption. Bare foreign adatoms that are under 1e-20 a site name no solid, unless the face also holds islands of them, or bare carbon chains.", "crowding": "A fragment's binding weakens as in DFT's layers of it, or of one with the same two or more atoms other than H, and steeply beyond the densest, which a small cell can make too sharp for a large ligand. Any other, and NH3, is raised by the layer's spreading pressure times its van der Waals footprint, and if it's volatile by at most its binding. Any attraction in DFT's layers is left out, unless single atoms gather into islands. A gas with a calculated vapour pressure counts as volatile above 1e-4 Pa, a sharp switch that can itself start or stop the growth. Only this cycle's own layers lend their curves, so another cycle on this face may crowd the same fragment differently. A molecule that may lie on top of the layer takes almost no room, so one that evaporates slowly can pile up past a layer. A metal complex's saddle is raised as its reactants are, and any other by the mean of its two sides. There are no hydrogen bonds between unlike species, so NH3 and H2O are hindered too much. In 5678 of our rev-vdW-DF2 calculations of a fragment or a saddle in a layer of another, made after this rule was chosen, the mean rise was 0.52 eV, and 0.80 eV by this rule, whose mean error was 0.50 eV (77% of the rises' mean size). 40% of those layers were of O, CO, Cl or F, and 75% on pure metals. A full layer can jam, since a step's products need their whole size in it, which can give a false lack of growth. Growth can be very sensitive to those sizes: making one residue 7% smaller cut one cycle's a hundredfold, and giving fragments that differ only in H their own sizes, in place of one, moved some onsets by over 200 K, in several functionals alike. The model also assumes that H crowds only H, that bare metal atoms crowd only each other, that a co-reactant's own O, N, halogen, Si, B, Al or Zn species crowd only each other (but for O beside a halide or oxide precursor), and that all the rest crowd each other. In DFT's layers those groups do crowd each other. The assumption stands in for a real layer's defects and for reactions on top of it, so the groups' amounts can add up to more than a real face holds. One further run has a single group. Where a layer was calculated in two cells, and its lone fragment binds more strongly in the wider one than in the narrower, that gain is left out, as is any smaller repulsion."}, "checks_against_measurements": ["This model missed our pass mark against published processes (70% of each outcome right, and temperatures within 50 K, better than guessing their median and 75% in order). So did an earlier version, whose cases guided its changes. It ran at its own doses, on flat faces, and is fitted to no case, but wasn't built blind to any. Growth counted, self-limited or not, at any temperature that the paper tried, unless one foreign solid stayed favoured. The figures are rev-vdW-DF2's. Its new cases are too few for a pass. Of 6 processes that grew the metal, it grew it in 3, but all of those are just old cases with one more dose. In 6 that grew an oxide or a nitride, it grew no metal, but nothing else either. For 7 precursors, its temperatures of decomposition were a mean 219 K from the published ones (42% of the absolute temperature; +162 K with its sign), or 120 K (23%; +40 K) if their carbon can become graphite, against 85 K for guessing their median. Many of the published ones are only upper bounds, and one is disputed. On the old cases, which are no test of the changes, it grew the metal in 19 of the 24 that did (RPBE in 4, and rev-vdW-DF2 in 2 if every adsorbate crowds every other), and wrongly in 3 of the 11 that didn't. It was off by 78 K (16%; +58 K) in 18 lowest reported temperatures of growth, against 47 K for guessing, and by 267 K (50%; +255 K) in 8 of decomposition, or 126 K (24%; +37 K) with graphite, against 86 K. Temperatures outside 50 to 650 °C count as those ends, and without graphite 9 of the 15 precursors didn't decompose below 650 °C. Most of the processes that grew the metal burn the ligands of Ru, Rh or Ir, and none confirms the model's growth from a chloride, or of a silicide or an aluminide.", "The model also missed our pass mark on published processes for Co, Cu, Ni, Pt, W and four nitrides, with no silicide or aluminide among them. They were listed beforehand, but the model was then changed after runs on closely related cycles, and a few weren't calculated. In rev-vdW-DF2 it grew the metal in 13 of 15 that did (7 if every adsorbate crowds every other, and 4 in RPBE), though two of those were only a Cu precursor's own decomposition. The count stayed at 13 until more of nitrogen's steps were added, which made it 14, but that came after these results had been seen, so the gain is no test. It grew the metal in just 2 of 12 more that had been set aside as poorer tests. It grew a conducting nitride in 2 of 10 that did, and only from 450 °C. Of 28 that gave an oxide, another nitride or nothing, it wrongly grew the conductor in 11 (4 with that crowding), and nothing in 14. With O₂ or O₃ as the only co-reactant, all 12 processes of Co, Cu, Ni and W really gave oxides, but it gave the metal in 7. It was off by a mean 122 K (23% of the absolute temperature; +89 K with its sign) in 11 lowest reported temperatures of growth, most of all on the nitrides, against 79 K for guessing their median. In 11 temperatures of decomposition, many only bounds and none on Cu or Ni, it was off by 264 K (51%; +264 K), or 135 K (26%; +84 K) with graphite, against 66 K. Those figures count as 650 °C the 2 that didn't grow below that, and the 7 that didn't decompose (1 with graphite).", "Against the tabulated enthalpies of 26 whole reactions of 12 precursors (halides, carbonyls and RuO₄), for each molecule of precursor, the mean absolute error was 1.57 eV (47% of the mean size) in rev-vdW-DF2, 1.59 (47%) in r²SCAN+rVV10, 1.94 (57%) in optB88-vdW and 1.76 (52%) in RPBE. Every one was too far uphill in every method, so the methods' spread doesn't show this error. VASP repeated three of them in all but RPBE, and was a further 0.05 to 0.36 eV uphill (2% to 13% of the error). In rev-vdW-DF2, 93 differences between them of over 0.3 eV (5.1 on average) were 15% off, and 95% had the right sign. So rev-vdW-DF2 missed our pass mark (0.5 eV and 15%). For 3 that burn two precursors' ligands, the mean absolute error was 5.53 eV (8.9% of the mean size) in rev-vdW-DF2, 4.46 (7.1%) in r²SCAN+rVV10, 5.67 (9.1%) in optB88-vdW and 4.88 (7.8%) in RPBE. So rev-vdW-DF2 missed our pass mark (the same).", "Against 15 barriers of small molecules on Ru, Rh, Ir and NiAl, derived from measurements (three are those of functionals that match molecular beams, one of them RPBE), the mean absolute error was 0.41 eV (46% of the mean size) in rev-vdW-DF2, 0.50 (55%) in r²SCAN+rVV10, 0.35 (39%) in optB88-vdW and 0.16 (18%) in RPBE. On average rev-vdW-DF2 put the 7 from the gas 0.56 eV (77%) too low, the 5 splittings on the surface 0.29 eV (31%) too low and the 3 recombinations 0.28 eV (22%) too high. In rev-vdW-DF2, 29 differences between them of over 0.2 eV (0.87 on average) were 58% off, and 86% had the right sign. So rev-vdW-DF2 missed our pass mark (0.2 eV and 25%, with differences under 50% off and 85% right in sign). RPBE met it. Trends between faces are barely tested. No measured case had a halogen, a precursor or a large ligand, or was on Mo or a silicide.", "Against 9 binding energies of H, O and small molecules on Ru, Rh and Ir, derived from measurements, the mean absolute error was 0.33 eV (29% of the mean size) in rev-vdW-DF2, 0.49 (43%) in r²SCAN+rVV10, 0.33 (29%) in optB88-vdW and 0.29 (25%) in RPBE. In rev-vdW-DF2, all of them were too strong. RPBE's error is mostly that of NH₃ and two alkanes, which it binds too weakly or not at all. In rev-vdW-DF2, 7 differences between them of over 0.2 eV (0.61 on average) were 25% off, and 100% had the right sign. So rev-vdW-DF2 missed our pass mark (0.2 eV and 25%, with differences under 50% off and 85% right in sign). Trends between faces are barely tested. No measured case had a halogen, a precursor or a large ligand, or was on Mo or a compound."], "this_network": {"fragments": 78, "steps": {"with a saddle": 102, "with no saddle on their lowest proposed path": 8, "with an estimated top": 5, "dropped, since a fragment of theirs falls apart by itself": 5, "left out for want of a value": 2}, "layers": 17, "left_out": ["SiCl* + H* → HCl* + Si*", "SiHCl* → SiCl* + H*"]}, "how_steps_are_given": "Each functional's list is the reaction energy and the barrier (electronic, in eV), and log10 of the rate constant per second at 200, 300 and 400 °C. All are for the bare face, and count from reactants that lie apart, so crowding changes them. A rate is the constant times each reactant's coverage, and a landing's is for one site at its dose's pressure. The bonds and the prefactor are rev-vdW-DF2's, and the prefactor goes with the electronic barrier at 300 °C. The lists of fastest steps rank only scissions, chosen transfers and desorption, and not additions or most other reverse steps, which may be faster.", "cycle": {"simulation": "rev-vdW-DF2's at 450 °C", "outcome": "self-limited growth, with solid C favoured", "its last cycle's balance for each Sc atom, to two figures, without traces but with side reactions, which an endless supply of gas can make huge": "1.1 Sc(Me-amd)3(g) + 13000 SiHCl3(g) → 0.98 ScSi(s) + 0.053 ScCl3(g) + 6.7 SiCl4(g) + 13000 SiCl2(g) + 0.27 C2H4(g) + 4 C2H2(g) + 3.7 HCN(g) + 13 H2(g) + 1.3 N2(g) + 0.37 CH4(g) + 13000 HCl(g)", "doubt": "For its gases to leave at 450 °C, the model's crowding has to weaken their binding: SiCl4's by at least 1.8 eV. On a real face they may stay, or react in another way.", "route": "One closed route along that cycle's net flows, for one unit of ScSi. Others run beside it, so its net reaction needn't be the balance. On balance this route takes up no H2.", "net": {"reaction": "Sc(Me-amd)3(g) + SiHCl3(g) → ScSi(s) + 4 C2H2(g) + 4 HCN(g) + 13/2 H2(g) + N2(g) + 3 HCl(g)", "electronic energy, and free energy at 200, 300 and 400 °C with each gas at 1 bar, in eV": {"rev-vdW-DF2": [23.08, 9.65, 7.34, 5.01], "r²SCAN+rVV10": [24.96, 11.54, 9.22, 6.9], "optB88-vdW": [22.85, 9.42, 7.11, 4.78], "RPBE": [20.15, 6.72, 4.41, 2.09]}, "agreement": "The functionals agree on the sign at 300 °C, where they differ by up to 4.81 eV, or 69% of its mean size.", "by_other_methods": {"about": "Enthalpy at 298 K, partly from measurement. The gases and the solid's free atoms are in each method, in Gaussians, with rev-vdW-DF2's vibrations. The atoms condense by their elements' measured enthalpies of sublimation (CRC Handbook, 2000), and a compound forms from its elements in rev-vdW-DF2. It has no spin–orbit coupling, whose lowering of a heavy atom would put deposition further downhill. No rate or simulation uses it. Against the tabulated enthalpies of 12 reductions of gaseous halides and oxides by H₂, the mean absolute error was 0.46 eV (20% of the mean size) in ωB97M-V, 0.55 (23%) in ωB97M(2) and 0.35 (15%) in CCSD(T). So ωB97M-V missed our pass mark (0.5 eV and 15%). On the 26 reactions by which the slabs' methods were checked, the mean absolute error was 0.72 eV (21% of the mean size) in ωB97M-V, 0.85 (25%) in ωB97M(2) and 0.32 (9.4%) in CCSD(T). On the 3 that burn ligands, the mean absolute error was 1.68 eV (2.7% of the mean size) in ωB97M-V, 1.68 (2.7%) in ωB97M(2) and 0.32 (2.1%) in CCSD(T) (on the 1 that gave a value). No scored case had Rh or Ir.", "enthalpy_at_25_°C_eV": {"ωB97M-V": 20.16, "ωB97M(2)": 19.59}}}, "doses": [{"dose": "Sc(Me-amd)3", "sum": "Sc(Me-amd)3(g) → Sc(CH3NC(CH3)NCH2)(Me-amd)* + 2 HCN(g) + 4 H2(g) + C2*", "steps": [{"step": "Sc(Me-amd)3(g) → Sc(Me-amd)3*", "rev-vdW-DF2": [-4.05, 0.0, 3.7, 3.6, 3.6], "r²SCAN+rVV10": [-4.23, 0.0, 3.7, 3.6, 3.6], "optB88-vdW": [-4.31, 0.0, 3.7, 3.6, 3.6], "RPBE": [-0.87, 0.0, 2.0, 0.5, -0.4]}, {"step": "Sc(Me-amd)3* → Sc(CH3NC(CH3)NCH2)(Me-amd)2* + H*", "rev-vdW-DF2": [0.03, 1.11, 3.8, 5.6, 6.8], "r²SCAN+rVV10": [0.01, 1.21, 2.7, 4.6, 6.0], "optB88-vdW": [-0.02, 1.13, 3.6, 5.4, 6.6], "RPBE": [0.03, 1.17, 3.2, 5.0, 6.3], "bonds_at_the_saddle": "C–H 1.72 Å", "log10_prefactor": 15.3}, {"step": "Sc(CH3NC(CH3)NCH2)(Me-amd)2* → Sc(Me-amd)2* + CH3NC(CH3)NCH2*", "rev-vdW-DF2": [-0.38, 0.78, 4.2, 5.5, 6.4], "r²SCAN+rVV10": [-0.25, 0.84, 3.6, 5.0, 6.0], "optB88-vdW": [-0.34, 0.73, 4.8, 6.0, 6.8], "RPBE": [-0.52, 0.88, 3.2, 4.6, 5.7], "bonds_at_the_saddle": "Sc–N 3.22 Å", "log10_prefactor": 12.4}, {"step": "Sc(Me-amd)2* → Sc(CH3NC(CH3)NCH2)(Me-amd)* + H*", "rev-vdW-DF2": [0.05, 0.97, 4.0, 5.5, 6.6], "r²SCAN+rVV10": [0.01, 1.01, 3.6, 5.2, 6.3], "optB88-vdW": [-0.01, 1.0, 3.7, 5.3, 6.4], "RPBE": [0.06, 1.08, 2.9, 4.5, 5.8], "bonds_at_the_saddle": "C–H 1.68 Å", "log10_prefactor": 14.0}, {"step": "CH3NC(CH3)NCH2* → CH3NC(CH3)N* + CH2*", "rev-vdW-DF2": [-0.04, 1.3, 0.6, 2.9, 4.5], "r²SCAN+rVV10": [-0.09, 1.41, -0.6, 1.9, 3.7], "optB88-vdW": [-0.08, 1.22, 1.4, 3.6, 5.1], "RPBE": [-0.13, 0.7, 3.0, 4.7], "bonds_at_the_saddle": "C–N 2.28 Å", "log10_prefactor": 14.3}, {"step": "CH3NC(CH3)N* → CH3CNCH3* + N*", "rev-vdW-DF2": [0.52, 1.04, 1.6, 3.4, 4.7], "r²SCAN+rVV10": [0.6, 1.09, 1.1, 3.0, 4.3], "optB88-vdW": [0.5, 1.04, 1.5, 3.3, 4.6], "RPBE": [0.79, 1.46, -2.9, -0.3, 1.5], "bonds_at_the_saddle": "C–N 1.95 Å", "log10_prefactor": 12.5}, {"step": "CH3CNCH3* → CH3NCCH2* + H*", "rev-vdW-DF2": [-0.31, 0.74, 5.6, 6.7, 7.4], "r²SCAN+rVV10": [-0.33, 0.8, 5.0, 6.1, 7.0], "optB88-vdW": [-0.32, 0.76, 5.4, 6.5, 7.3], "RPBE": [0.05, 1.14, 1.3, 3.1, 4.4], "bonds_at_the_saddle": "C–H 1.71 Å", "log10_prefactor": 13.1}, {"step": "CH3NCCH2* → CH3NCCH* + H*", "rev-vdW-DF2": [-0.14, 0.87, 5.5, 6.9, 7.8], "r²SCAN+rVV10": [-0.17, 0.9, 5.1, 6.6, 7.6], "optB88-vdW": [-0.21, 0.82, 6.0, 7.3, 8.2], "RPBE": [-0.19, 0.87, 5.4, 6.8, 7.8], "bonds_at_the_saddle": "C–H 1.86 Å", "log10_prefactor": 14.5}, {"step": "CH3NCCH* → CH3N* + CHC*", "rev-vdW-DF2": [0.88, 1.4, -0.9, 1.6, 3.3], "r²SCAN+rVV10": [0.93, 1.47, -1.7, 0.9, 2.8], "optB88-vdW": [0.81, 1.34, -0.3, 2.1, 3.7], "RPBE": [0.96, 1.49, -1.9, 0.7, 2.6], "bonds_at_the_saddle": "C–N 2.18 Å", "log10_prefactor": 13.8}, {"step": "CH3N* → CH2N* + H*", "rev-vdW-DF2": [-0.01, 0.71, 7.3, 8.3, 9.0], "r²SCAN+rVV10": [-0.01, 0.77, 6.7, 7.8, 8.6], "optB88-vdW": [-0.07, 0.71, 7.2, 8.3, 9.0], "RPBE": [-0.14, 0.65, 7.9, 8.8, 9.5], "bonds_at_the_saddle": "C–H 1.69 Å", "log10_prefactor": 14.5}, {"step": "CH2N* → HCN* + H*", "rev-vdW-DF2": [0.19, 0.78, 5.9, 7.1, 7.9], "r²SCAN+rVV10": [0.18, 0.86, 5.0, 6.4, 7.3], "optB88-vdW": [0.11, 0.78, 5.9, 7.1, 7.9], "RPBE": [0.17, 0.87, 4.9, 6.3, 7.2], "bonds_at_the_saddle": "C–H 1.60 Å", "log10_prefactor": 13.9}, {"step": "CHC* → C2* + H*", "rev-vdW-DF2": [-0.18, 0.83, 5.2, 6.5, 7.5], "r²SCAN+rVV10": [-0.22, 0.86, 4.8, 6.2, 7.2], "optB88-vdW": [-0.19, 0.89, 4.5, 6.0, 7.0], "RPBE": [-0.1, 0.98, 3.6, 5.2, 6.3], "bonds_at_the_saddle": "C–H 1.62 Å", "log10_prefactor": 13.8}, {"step": "CH2* → CH* + H*", "rev-vdW-DF2": [-0.17, 0.93, 4.3, 5.8, 6.9], "r²SCAN+rVV10": [-0.21, 1.01, 3.5, 5.1, 6.3], "optB88-vdW": [-0.22, 0.93, 4.3, 5.8, 6.9], "RPBE": [-0.18, 1.0, 3.5, 5.2, 6.3], "bonds_at_the_saddle": "C–H 1.65 Å", "log10_prefactor": 14.0}, {"step": "CH* → C* + H*", "rev-vdW-DF2": [0.51, 1.23, 0.9, 3.0, 4.5], "r²SCAN+rVV10": [0.59, 1.33, -0.1, 2.2, 3.8], "optB88-vdW": [0.5, 1.21, 1.2, 3.2, 4.7], "RPBE": [0.7, 0.3, 2.5, 4.1], "bonds_at_the_saddle": "C–H 1.84 Å", "log10_prefactor": 13.8}, {"step": "C* + N* → CN*", "rev-vdW-DF2": [-0.91, 1.04, 2.2, 4.1, 5.5], "r²SCAN+rVV10": [-1.04, 1.02, 2.4, 4.3, 5.6], "optB88-vdW": [-0.96, 1.01, 2.5, 4.4, 5.7], "RPBE": [-1.39, 0.86, 4.1, 5.7, 6.8], "bonds_at_the_saddle": "C–N 2.06 Å", "log10_prefactor": 13.2}, {"step": "CN* + H* → HCN*", "rev-vdW-DF2": [0.59, 1.15, 0.8, 2.9, 4.3], "r²SCAN+rVV10": [0.69, 1.25, -0.4, 1.9, 3.5], "optB88-vdW": [0.64, 1.23, -0.2, 2.1, 3.7], "RPBE": [0.65, 1.23, -0.1, 2.1, 3.7], "bonds_at_the_saddle": "C–H 1.42 Å", "log10_prefactor": 13.0}, {"step": "HCN* → HCN(g)", "times": "2", "rev-vdW-DF2": [1.78, 1.78, -2.2, 1.1, 3.3], "r²SCAN+rVV10": [1.89, 1.89, -3.3, 0.1, 2.5], "optB88-vdW": [1.86, 1.86, -3.0, 0.3, 2.7], "RPBE": [1.28, 1.28, 3.1, 5.4, 7.0], "log10_prefactor": 16.7}, {"step": "2 H* → H2*", "times": "4", "rev-vdW-DF2": [0.55, 1.13, 2.1, 4.2, 5.7], "r²SCAN+rVV10": [0.62, 1.21, 1.3, 3.5, 5.1], "optB88-vdW": [0.6, 1.19, 1.5, 3.7, 5.2], "RPBE": [0.55, 1.19, 1.5, 3.7, 5.2], "bonds_at_the_saddle": "H–H 1.36 Å", "log10_prefactor": 14.1}, {"step": "H2* → H2(g)", "times": "4", "rev-vdW-DF2": [0.22, 0.22, 11.9, 12.1, 12.3], "r²SCAN+rVV10": [0.24, 0.24, 11.7, 11.9, 12.1], "optB88-vdW": [0.22, 0.22, 11.8, 12.1, 12.2], "RPBE": [0.05, 0.05, 13.0, 13.1, 13.1], "log10_prefactor": 14.0}]}, {"dose": "SiHCl3", "sum": "0.1067 Sc5Si3(s) + 7/15 Sc(CH3NC(CH3)NCH2)(Me-amd)* + SiHCl3(g) → ScSi(s) + 14/15 HCN(g) + 5/2 H2(g) + 7/15 N2(g) + 3 HCl(g) + 7/5 C2* + 0.32 Si*", "steps": [{"step": "Sc(CH3NC(CH3)NCH2)(Me-amd)* → Sc(Me-amd)* + CH3NC(CH3)NCH2*", "times": "7/15", "rev-vdW-DF2": [1.68, 2.13, -9.7, -5.8, -3.1], "r²SCAN+rVV10": [1.64, 2.12, -9.6, -5.8, -3.0], "optB88-vdW": [1.69, 2.1, -9.4, -5.6, -2.9], "RPBE": [1.36, 2.08, -9.1, -5.4, -2.7], "bonds_at_the_saddle": "Sc–N 3.59 Å", "log10_prefactor": 12.9}, {"step": "Sc(Me-amd)* → Sc(CH3NC(CH3)NCH2)* + H*", "times": "7/15", "rev-vdW-DF2": [0.11, 1.01, 3.6, 5.2, 6.3], "r²SCAN+rVV10": [0.11, 1.07, 2.9, 4.6, 5.8], "optB88-vdW": [0.07, 1.01, 3.6, 5.2, 6.3], "RPBE": [0.16, 1.1, 2.6, 4.4, 5.6], "bonds_at_the_saddle": "C–H 1.71 Å", "log10_prefactor": 14.1}, {"step": "Sc(CH3NC(CH3)NCH2)* → Sc* + CH3NC(CH3)NCH2*", "times": "7/15", "rev-vdW-DF2": [1.33, 1.63, -4.8, -1.7, 0.4], "r²SCAN+rVV10": [1.5, 1.83, -6.8, -3.5, -1.1], "optB88-vdW": [1.31, 1.59, -4.3, -1.4, 0.7], "RPBE": [1.13, 1.56, -4.0, -1.1, 0.9], "bonds_at_the_saddle": "Sc–N 4.23 Å", "log10_prefactor": 12.6}, {"step": "CH3NC(CH3)NCH2* → CH3NC(CH3)N* + CH2*", "times": "14/15", "values": "as above"}, {"step": "SiHCl3(g) → SiH* + 3 Cl*", "note": "No minimum was found for SiHCl3*, whose pieces stand for it.", "rev-vdW-DF2": [-6.09, 0.0, 4.8, 4.8, 4.8], "r²SCAN+rVV10": [-6.39, 0.0, 4.8, 4.8, 4.8], "optB88-vdW": [-6.3, 0.0, 4.8, 4.8, 4.8], "RPBE": [-5.23, 0.0, 4.8, 4.8, 4.8]}, {"step": "CH3NC(CH3)N* → CH3CNCH3* + N*", "times": "14/15", "values": "as above"}, {"step": "CH3CNCH3* → CH3NCCH2* + H*", "times": "14/15", "values": "as above"}, {"step": "CH3NCCH2* → CH3NCCH* + H*", "times": "14/15", "values": "as above"}, {"step": "CH3NCCH* → CH3N* + CHC*", "times": "14/15", "values": "as above"}, {"step": "CH3N* → CH2N* + H*", "times": "14/15", "values": "as above"}, {"step": "CH2N* → HCN* + H*", "times": "14/15", "values": "as above"}, {"step": "CHC* → C2* + H*", "times": "14/15", "values": "as above"}, {"step": "HCN* → HCN(g)", "times": "14/15", "values": "as above"}, {"step": "CH2* → CH* + H*", "times": "14/15", "values": "as above"}, {"step": "SiH* → Si* + H*", "rev-vdW-DF2": [-0.17, 0.4, 9.0, 9.7, 10.2], "r²SCAN+rVV10": [-0.24, 0.42, 8.8, 9.5, 10.1], "optB88-vdW": [-0.21, 0.41, 8.9, 9.6, 10.1], "RPBE": [-0.25, 0.41, 8.9, 9.6, 10.2], "bonds_at_the_saddle": "Si–H 2.40 Å", "log10_prefactor": 13.2}, {"step": "1/2 Sc5Si3(s) + Si* → 5/2 ScSi(s)", "times": "0.2133", "reaction_energy_eV": {"rev-vdW-DF2": -0.71, "r²SCAN+rVV10": -0.66, "optB88-vdW": -0.61, "RPBE": -0.52}}, {"step": "CH* → C* + H*", "times": "14/15", "values": "as above"}, {"step": "Cl* + H* → HCl(g)", "times": "3", "note": "No minimum was found for HCl*, whose pieces stand for it.", "rev-vdW-DF2": [2.94, 2.94, -15.9, -10.5, -6.7], "r²SCAN+rVV10": [3.12, 3.12, -17.9, -12.1, -8.1], "optB88-vdW": [3.08, 3.08, -17.5, -11.8, -7.8], "RPBE": [2.57, 2.57, -12.0, -7.2, -3.9], "log10_prefactor": 15.3}, {"step": "2 C* → C2*", "times": "7/15", "rev-vdW-DF2": [-1.3, 1.26, 0.1, 2.4, 4.0], "r²SCAN+rVV10": [-1.4, 1.26, 0.1, 2.4, 4.0], "optB88-vdW": [-1.31, 1.19, 0.8, 3.0, 4.5], "RPBE": [-1.6, 0.94, 3.4, 5.1, 6.3], "bonds_at_the_saddle": "C–C 2.31 Å", "log10_prefactor": 13.4}, {"step": "2 H* → H2*", "times": "5/2", "values": "as above"}, {"step": "H2* → H2(g)", "times": "5/2", "values": "as above"}, {"step": "2 N* → N2*", "times": "7/15", "note": "Its lowest proposed path had no saddle. Any further barrier is the height of a pose on that path over the lowest one.", "rev-vdW-DF2": [1.14, -0.7, 1.8, 3.6], "r²SCAN+rVV10": [1.19, 1.27, -0.4, 2.1, 3.8], "optB88-vdW": [1.19, 1.34, -1.2, 1.4, 3.2], "RPBE": [0.78, 1.22, 0.1, 2.5, 4.1], "log10_prefactor": 13.2}, {"step": "N2* → N2(g)", "times": "7/15", "rev-vdW-DF2": [0.76, 0.76, 8.2, 9.5, 10.4], "r²SCAN+rVV10": [0.73, 0.73, 8.6, 9.8, 10.7], "optB88-vdW": [0.82, 0.82, 7.6, 9.0, 10.0], "RPBE": [0.24, 0.24, 13.0, 13.1, 13.1], "log10_prefactor": 16.2}, {"step": "Sc* → Sc(s)", "times": "7/15", "reaction_energy_eV": {"rev-vdW-DF2": -1.38, "r²SCAN+rVV10": -1.45, "optB88-vdW": -1.35, "RPBE": -1.39}}, {"step": "Sc(s) + Si* → ScSi(s)", "times": "7/15", "reaction_energy_eV": {"rev-vdW-DF2": -1.31, "r²SCAN+rVV10": -1.31, "optB88-vdW": -1.24, "RPBE": -1.1}}]}, {"dose": "H2", "sum": "8/15 Sc(CH3NC(CH3)NCH2)(Me-amd)* + 12/5 C2* + 0.32 Si* → 0.1067 Sc5Si3(s) + 4 C2H2(g) + 16/15 HCN(g) + 8/15 N2(g)", "steps": [{"step": "Sc(CH3NC(CH3)NCH2)(Me-amd)* → Sc(Me-amd)* + CH3NC(CH3)NCH2*", "times": "8/15", "values": "as above"}, {"step": "Sc(Me-amd)* → Sc(CH3NC(CH3)NCH2)* + H*", "times": "8/15", "values": "as above"}, {"step": "Sc(CH3NC(CH3)NCH2)* → Sc* + CH3NC(CH3)NCH2*", "times": "8/15", "values": "as above"}, {"step": "CH3NC(CH3)NCH2* → CH3NC(CH3)N* + CH2*", "times": "16/15", "values": "as above"}, {"step": "CH3NC(CH3)N* → CH3CNCH3* + N*", "times": "16/15", "values": "as above"}, {"step": "CH3CNCH3* → CH3NCCH2* + H*", "times": "16/15", "values": "as above"}, {"step": "CH3NCCH2* → CH3NCCH* + H*", "times": "16/15", "values": "as above"}, {"step": "CH3NCCH* → CH3N* + CHC*", "times": "16/15", "values": "as above"}, {"step": "CH3N* → CH2N* + H*", "times": "16/15", "values": "as above"}, {"step": "CH2N* → HCN* + H*", "times": "16/15", "values": "as above"}, {"step": "HCN* → HCN(g)", "times": "16/15", "values": "as above"}, {"step": "CH2* → CH* + H*", "times": "16/15", "values": "as above"}, {"step": "C2* + H* → CHC*", "times": "12/5", "rev-vdW-DF2": [0.18, 1.01, 2.5, 4.3, 5.6], "r²SCAN+rVV10": [0.22, 1.09, 1.6, 3.6, 5.0], "optB88-vdW": [0.19, 1.08, 1.7, 3.7, 5.1], "RPBE": [0.1, 1.08, 1.7, 3.7, 5.1], "bonds_at_the_saddle": "C–H 1.62 Å", "log10_prefactor": 13.2}, {"step": "CHC* + H* → C2H2*", "times": "52/15", "rev-vdW-DF2": [-0.19, 0.78, 4.8, 6.2, 7.2], "r²SCAN+rVV10": [-0.16, 0.84, 4.1, 5.7, 6.8], "optB88-vdW": [-0.07, 0.82, 4.3, 5.8, 6.9], "RPBE": [-0.09, 0.85, 4.0, 5.5, 6.6], "bonds_at_the_saddle": "C–H 1.70 Å", "log10_prefactor": 13.0}, {"step": "2 CH* → C2H2*", "times": "8/15", "rev-vdW-DF2": [-0.28, 1.08, 1.3, 3.4, 4.8], "r²SCAN+rVV10": [-0.15, 1.21, -0.1, 2.2, 3.8], "optB88-vdW": [-0.2, 1.11, 1.0, 3.1, 4.5], "RPBE": [-0.19, 1.17, 0.4, 2.6, 4.1], "bonds_at_the_saddle": "C–C 2.27 Å", "log10_prefactor": 12.9}, {"step": "C2H2* → C2H2(g)", "times": "4", "rev-vdW-DF2": [2.1, 2.1, -4.8, -1.0, 1.6], "r²SCAN+rVV10": [2.21, 2.21, -6.0, -2.0, 0.8], "optB88-vdW": [2.05, 2.05, -4.3, -0.6, 2.0], "RPBE": [1.4, 1.4, 2.6, 5.1, 6.9], "log10_prefactor": 17.4}, {"step": "2 N* → N2*", "times": "8/15", "values": "as above"}, {"step": "N2* → N2(g)", "times": "8/15", "values": "as above"}, {"step": "Sc* → Sc(s)", "times": "8/15", "values": "as above"}, {"step": "Sc(s) + Si* → ScSi(s)", "times": "8/15", "values": "as above"}, {"step": "5/2 ScSi(s) → 1/2 Sc5Si3(s) + Si*", "times": "0.2133", "reaction_energy_eV": {"rev-vdW-DF2": 0.71, "r²SCAN+rVV10": 0.66, "optB88-vdW": 0.61, "RPBE": 0.52}}]}]}, "competing_reactions": {"fastest_steps_of_each_reactant_and_ligand": {"Sc(Me-amd)3*": [{"step": "Sc(Me-amd)3* → Sc(CH3NC(CH3)NCH2)(Me-amd)2* + H*", "values": "as above"}, {"step": "Sc(Me-amd)3* → Sc(Me-amd)2* + Me-amd*", "note": "Its top is the highest of several saddles.", "rev-vdW-DF2": [-0.8, 0.88, 3.3, 4.8, 5.9], "r²SCAN+rVV10": [-0.72, 0.92, 2.9, 4.5, 5.6], "optB88-vdW": [-0.76, 0.85, 3.7, 5.1, 6.1], "RPBE": [-1.05, 0.87, 3.5, 4.9, 6.0], "bonds_at_the_saddle": "Sc–N 3.28 Å", "log10_prefactor": 12.6}, {"step": "Sc(Me-amd)3* + H* → Sc(Me-amd)2* + HMe-amd*", "note": "Its top is the highest of several saddles.", "rev-vdW-DF2": [0.46, 1.55, -3.4, -0.6, 1.4], "r²SCAN+rVV10": [0.64, 1.64, -4.4, -1.4, 0.8], "optB88-vdW": [0.56, 1.64, -4.4, -1.3, 0.8], "RPBE": [0.28, 1.62, -4.1, -1.1, 1.0], "bonds_at_the_saddle": "Sc–N 2.26 Å, N–H 1.37 Å", "log10_prefactor": 13.1}, {"step": "Sc(Me-amd)3* → Sc(Me-amd)3(g)", "rev-vdW-DF2": [4.05, 4.05, -19.2, -11.8, -6.7], "r²SCAN+rVV10": [4.23, 4.23, -21.1, -13.4, -8.0], "optB88-vdW": [4.31, 4.31, -21.9, -14.1, -8.6], "RPBE": [0.87, 0.87, 13.0, 13.1, 13.1], "log10_prefactor": 23.8}], "H2*": [{"step": "H2* → H2(g)", "values": "as above"}, {"step": "H2* → 2 H*", "rev-vdW-DF2": [-0.55, 0.59, 7.3, 8.2, 8.8], "r²SCAN+rVV10": [-0.62, 0.59, 7.3, 8.1, 8.7], "optB88-vdW": [-0.6, 0.59, 7.3, 8.1, 8.7], "RPBE": [-0.55, 0.64, 6.7, 7.7, 8.3], "bonds_at_the_saddle": "H–H 1.36 Å", "log10_prefactor": 13.3}], "Me-amd*": [{"step": "Me-amd* → CH3NC(CH3)NCH2* + H*", "rev-vdW-DF2": [0.45, 1.42, -0.4, 1.9, 3.6], "r²SCAN+rVV10": [0.49, 1.54, -1.6, 0.9, 2.7], "optB88-vdW": [0.4, 1.45, -0.7, 1.7, 3.4], "RPBE": [0.57, 1.53, -1.6, 0.9, 2.7], "bonds_at_the_saddle": "C–H 1.84 Å", "log10_prefactor": 14.4}, {"step": "Me-amd* → CH3CNCH3* + CH3N*", "rev-vdW-DF2": [0.76, 1.65, -4.0, -1.2, 0.8], "r²SCAN+rVV10": [0.86, 1.8, -5.7, -2.6, -0.3], "optB88-vdW": [0.73, 1.56, -3.2, -0.5, 1.5], "RPBE": [0.98, 2.02, -8.0, -4.5, -2.0], "bonds_at_the_saddle": "N–C 2.12 Å", "log10_prefactor": 13.3}]}, "the_precursor_alone": {"about": "One dose and purge of the precursor on the clean face at 400 °C, in rev-vdW-DF2's simulation.", "gases_given_off_less_taken_up_per_nm2": {"H2(g)": 4.3, "Sc(Me-amd)3(g)": -0.99, "HCN(g)": 0.64, "C2H2(g)": 0.068, "CH3NC(CH3)NCH2(g)": 0.02, "CH3NCCH2(g)": 0.012, "CH3CHNCH3(g)": 0.0064}, "left_on_each_nm2": {"C2*": 1.2, "N*": 1.1, "Sc(CH3NC(CH3)NCH2)(Me-amd)*": 0.98, "C*": 0.26, "CN*": 0.17, "CH3NCCH*": 0.06}, "one_of_its_routes": "Sc(Me-amd)3(g) → Sc(CH3NC(CH3)NCH2)(Me-amd)* + HCN(g) + 9/2 H2(g) + 3/2 C2* + N*", "steps": [{"step": "Sc(Me-amd)3(g) → Sc(Me-amd)3*", "values": "as above"}, {"step": "Sc(Me-amd)3* → Sc(CH3NC(CH3)NCH2)(Me-amd)2* + H*", "values": "as above"}, {"step": "Sc(CH3NC(CH3)NCH2)(Me-amd)2* → Sc(Me-amd)2* + CH3NC(CH3)NCH2*", "values": "as above"}, {"step": "Sc(Me-amd)2* → Sc(CH3NC(CH3)NCH2)(Me-amd)* + H*", "values": "as above"}, {"step": "CH3NC(CH3)NCH2* → CH3NC(CH3)N* + CH2*", "values": "as above"}, {"step": "CH3NC(CH3)N* → CH3CNCH3* + N*", "values": "as above"}, {"step": "CH3CNCH3* → CH3NCCH2* + H*", "values": "as above"}, {"step": "CH3NCCH2* → CH3NCCH* + H*", "values": "as above"}, {"step": "CH3NCCH* → CH3N* + CHC*", "values": "as above"}, {"step": "CH3N* → CH2N* + H*", "values": "as above"}, {"step": "CH2N* → HCN* + H*", "values": "as above"}, {"step": "HCN* → HCN(g)", "values": "as above"}, {"step": "CH2* → CH* + H*", "values": "as above"}, {"step": "CH* → C* + H*", "times": "1/2", "values": "as above"}, {"step": "CH* + C* → CHC*", "times": "1/2", "rev-vdW-DF2": [-0.6, 1.1, 1.7, 3.7, 5.1], "r²SCAN+rVV10": [-0.58, 1.15, 1.1, 3.3, 4.8], "optB88-vdW": [-0.62, 1.08, 1.9, 3.9, 5.3], "RPBE": [-0.8, 0.97, 3.1, 4.9, 6.1], "bonds_at_the_saddle": "C–C 2.33 Å", "log10_prefactor": 13.4}, {"step": "CHC* → C2* + H*", "times": "3/2", "values": "as above"}, {"step": "2 H* → H2*", "times": "9/2", "values": "as above"}, {"step": "H2* → H2(g)", "times": "9/2", "values": "as above"}]}, "by_thermodynamics": {"about": "Each reactant's most favourable overall reaction by itself or with the film, whatever its rate, among the calculated solids and this network's gases, by rev-vdW-DF2's free energy at 300 °C.", "Sc(Me-amd)3": {"reaction": "12 ScSi(s) + Sc(Me-amd)3(g) → 7 ScH2(s) + 6 ScN(s) + 12 SiC(s) + 13/2 H2(g)", "electronic energy, and free energy at 200, 300 and 400 °C with each gas at 1 bar, in eV": {"rev-vdW-DF2": [-19.26, -23.01, -23.17, -23.35], "r²SCAN+rVV10": [-21.31, -25.06, -25.21, -25.4], "optB88-vdW": [-21.29, -25.04, -25.2, -25.38], "RPBE": [-10.32, -14.07, -14.22, -14.41]}, "agreement": "The functionals agree on the sign at 300 °C, where they differ by up to 10.99 eV, or 50% of its mean size."}, "SiHCl3": {"reaction": "ScSi(s) + SiHCl3(g) → ScCl3(s) + 2 Si(s) + 1/2 H2(g)", "electronic energy, and free energy at 200, 300 and 400 °C with each gas at 1 bar, in eV": {"rev-vdW-DF2": [-2.81, -2.22, -2.1, -1.99], "r²SCAN+rVV10": [-3.02, -2.43, -2.31, -2.2], "optB88-vdW": [-3.19, -2.6, -2.48, -2.37], "RPBE": [-1.8, -1.21, -1.09, -0.98]}, "agreement": "The functionals agree on the sign at 300 °C, where they differ by up to 1.39 eV, or 70% of its mean size."}, "H2": "none"}, "decomposition_in_the_gas": {"method": "Single points in Gaussian bases in our DFT code, on PBE0-D3(BJ) structures, for the single steps that a search with the learned potential OrbMol-v2 found likeliest. Saddles have transition-state theory's rates, and bonds that break without one a ceiling, from rejoining at every collision. The rates are for 10 Pa of the vapour in 100 Pa of N2, and are forward ones alone, so less is lost where the products rejoin. Surfaces, chains and routes of several steps aren't counted, and can be far faster. Against 5 measured rates of silanes' and aluminium alkyls' eliminations at high pressure, the rates were off by a mean factor of 18.1 in ωB97M-V, 19.8 in PBE0-D3(BJ) and 86.0 in r²SCAN-D4. As free-energy barriers, in ωB97M-V, 8 differences between them of over 0.2 eV (0.68 on average) were 29% off, and 100% had the right sign. So ωB97M-V missed our pass mark (tenfold, with differences under 50% off and 85% right in sign). No transition metal's rate was checked, nor the slowing at low pressure. These rates aren't in the simulation.", "Sc(Me-amd)3": {"fastest_at_400_°C": "Sc(Me-amd)3 → Sc(CH3NC(CH2)NCH3)(Me-amd) + HMe-amd", "log10 of a ceiling on the calculated channels' forward rate per second at 200, 300 and 400 °C": {"ωB97M-V": [-11.9, -6.5, -2.8], "PBE0-D3(BJ)": [-10.9, -5.7, -2.0], "r²SCAN-D4": [-10.8, -5.7, -2.0], "ωB97M(2)": [-12.3, -6.8, -3.0]}}, "SiHCl3": {"fastest_at_400_°C": "SiHCl3 → SiCl2 + HCl", "log10 of the calculated channels' forward rate per second at 200, 300 and 400 °C": {"ωB97M-V": [-18.0, -12.5, -8.6], "PBE0-D3(BJ)": [-16.2, -11.0, -7.4], "r²SCAN-D4": [-15.6, -10.5, -7.0], "ωB97M(2)": [-18.8, -13.1, -9.2], "CCSD(T)": [-18.4, -12.8, -8.9]}}, "H2": {"fastest_at_400_°C": "H2 → 2 H", "log10 of a ceiling on the calculated channels' forward rate per second at 200, 300 and 400 °C": {"ωB97M-V": [-39.8, -31.6, -25.8], "PBE0-D3(BJ)": [-38.0, -30.1, -24.5], "r²SCAN-D4": [-39.4, -31.3, -25.6], "ωB97M(2)": [-39.8, -31.6, -25.8], "CCSD(T)": [-40.2, -31.9, -26.1]}}}}, "simulated_growth": {"about": "Simulated every 25 °C. Growth is the metal's atoms a nm² in the last cycle, and counts from 0.15. It's unlimited, as in chemical vapour deposition, if it's over 30 or if a dose of the precursor by itself still deposits over a quarter as much after 200 to 1,900 s of it, on the shared steps, which lack any traps or routes that this cycle's add. That deposit may then still be changing, by tenfold or more. What one reactant deposits otherwise is named at about that share, and etching is a net loss of the metal. Such rates assume an endless supply of gas. Self-limited growth needn't be saturated, since the cycle may clear the residues that stop a reactant by itself. A window is where growth is self-limited, the metal's share of the deposit is within 9 at.% of the film's, the precursor doesn't go on depositing with its residues, and no foreign solid is named. One is named only if it's favoured at the end of every dose (in unlimited growth, of the precursor's), among the elements and the incomplete set of compounds, nearly all binary, that were calculated. The face also has to hold over one atom a nm² of each of its foreign elements, even if only in whole ligands, so a solid may be favoured within a window too. Of several, the one that gains most for each of its atoms is named, though another may be more stable. All four functionals put every checked deposition from a halide, a carbonyl or RuO4 too far uphill, by about half of its enthalpy's mean size, so a lack of growth, or etching, may be false even where they agree.", "doubt": "The precursor's carbon has no sink in the model's main runs, so any that stays shuts the face, and limits the growth by assumption. A lack of deposition by the precursor alone, or a window's upper end, is therefore no sign that it's stable. In the other limit, if its carbon can also become graphite with no barrier, which may be too easy, the precursor alone first goes on depositing at 475 °C in rev-vdW-DF2. Only bare C atoms and chains become graphite, so any other fragments can jam the face, and delay that by over 100 K. Near or below the simulated amounts of N*, DFT's layers rebuild the face or react, so their saturation is unsure, and a real face may go on reacting.", "rev-vdW-DF2": {"outcomes": {"50 to 150 °C": "no growth of ScSi, with solid SiC favoured", "175 °C": "no growth of ScSi, with solid C favoured", "200 °C": "no growth of ScSi, with solid SiC favoured", "225 to 425 °C": "no growth of ScSi, with solid C favoured", "450 to 500 °C": "self-limited growth, with solid C favoured", "525 °C": "self-limited growth, with solid ScN favoured", "550 to 650 °C": "self-limited growth, with solid C favoured"}, "°C": [100, 150, 200, 250, 300, 350, 400], "Sc in a cycle": [0, 0, 0, 0, 0, 0, 0.026], "Si in a cycle": [0, 0, 0, 0, 0, 0, 0.026], "Sc from the precursor alone, with no sink for its carbon": [0, 0, 0, 0, 0, 0, 0.0056], "Sc from the precursor alone, if its residues can form solids, and its carbon graphite, with no barrier": [0, 0, 0, 0, 0, 0, 0.0086], "C left in broken ligands by its first dose": [4.5, 4.1, 4.6, 7.5, 7.5, 7.5, 7.0], "at_400_°C_where_the_cycles_give_no_growth": {"left_on_each_nm2": {"Cl*": 6.8, "N*": 5.9, "Sc(CH3NC(CH3)NCH2)(Me-amd)*": 0.81}}}, "r²SCAN+rVV10": {"outcomes": {"50 to 375 °C": "no growth of ScSi, with solid SiC favoured", "400 °C": "no growth of ScSi, with solid C favoured", "425 °C": "no growth of ScSi, with solid Si3N4 favoured", "450 to 500 °C": "no growth of ScSi, with solid ScN favoured", "525 °C": "self-limited growth, with solid ScN favoured", "550 °C": "self-limited growth, with solid SiC favoured", "575 to 650 °C": "self-limited growth, with solid C favoured"}, "°C": [100, 150, 200, 250, 300, 350, 400], "Sc in a cycle": [0, 0, 0, 0, 0, 0, 0.012], "Si in a cycle": [0, 0, 0, 0, 0, 0, 0.012], "Sc from the precursor alone, with no sink for its carbon": [0, 0, 0, 0, 0, 0, 0], "Sc from the precursor alone, if its residues can form solids, and its carbon graphite, with no barrier": [0, 0, 0, 0, 0, 0, 0], "still_changing_in_the_last_cycle": "425 °C", "C left in broken ligands by its first dose": [4.4, 4.0, 4.1, 4.7, 7.5, 7.5, 7.4], "at_400_°C_where_the_cycles_give_no_growth": {"left_on_each_nm2": {"N*": 7.2, "Cl*": 6.5, "Sc(CH3NC(CH3)NCH2)(Me-amd)*": 0.68, "Si*": 0.66}, "most_limiting_step": "The face is still slowly filling with N, of which the doses remove less than they bring."}}, "optB88-vdW": {"outcomes": {"50 to 125 °C": "no growth of ScSi, with solid SiC favoured", "150 to 375 °C": "no growth of ScSi, with solid C favoured", "400 to 450 °C": "no growth of ScSi, with solid ScN favoured", "475 to 525 °C": "self-limited growth, with solid ScN favoured", "550 to 575 °C": "no growth of ScSi, with solid ScN favoured", "600 to 650 °C": "self-limited growth, with solid C favoured"}, "°C": [100, 150, 200, 250, 300, 350, 400], "Sc in a cycle": [0, 0, 0, 0, 0, 0, 0.019], "Si in a cycle": [0, 0, 0, 0, 0, 0, 0.019], "Sc from the precursor alone, with no sink for its carbon": [0, 0, 0, 0, 0, 0, 0.0074], "Sc from the precursor alone, if its residues can form solids, and its carbon graphite, with no barrier": [0, 0, 0, 0, 0, 0, 0.013], "still_changing_in_the_last_cycle": "400 °C", "C left in broken ligands by its first dose": [4.6, 4.1, 5.2, 7.5, 7.5, 7.4, 6.8], "at_400_°C_where_the_cycles_give_no_growth": {"left_on_each_nm2": {"N*": 10, "Cl*": 6.9, "Sc(CH3NC(CH3)NCH2)(Me-amd)*": 0.39}, "most_limiting_step": "The face is still slowly filling with N, of which the doses remove less than they bring."}}, "RPBE": {"outcomes": {"50 to 550 °C": "no growth of ScSi", "575 to 650 °C": "etching"}, "°C": [100, 150, 200, 250, 300, 350, 400], "Sc in a cycle": [0, 0, 0, 0, 0, 0, 0], "Si in a cycle": [0, 0, 0, 0, 0, 0, 0], "Sc from the precursor alone, with no sink for its carbon": [0, 0, 0, 0, 0, 0, 0], "Sc from the precursor alone, if its residues can form solids, and its carbon graphite, with no barrier": [0, 0, 0, 0, 0, 0, 0], "C left in broken ligands by its first dose": [0, 0, 0, 0, 0, 0, 0], "at_400_°C_where_the_cycles_give_no_growth": {"left_on_each_nm2": {"Cl*": 3.2, "Si*": 0.52}, "most_limiting_step": "None was confirmed. Making Sc(CH3NC(CH3)NCH2)(Me-amd)* → Sc(Me-amd)* + CH3NC(CH3)NCH2* ten times faster both ways raises the growth a few cycles later from 2.3e-06 to 5.7e-06, the most of 50 tried that pile up no residue, but that gain fades. Over the last 20 of 200 more cycles the mean growth is 2.3e-06 with that haste, and 2.3e-06 without. No other step was followed so long."}}, "rev-vdW-DF2, if every adsorbate crowds every other": {"50 to 250 °C": "no growth of ScSi, with solid ScCl3 favoured", "275 to 375 °C": "no growth of ScSi, with solid C favoured", "400 to 550 °C": "no growth of ScSi", "575 °C": "unlimited growth, with solid ScN favoured", "600 to 650 °C": "unlimited growth, off the film's composition, with solid ScN favoured"}, "rev-vdW-DF2, if a metal atom can join or leave the film with one halogen, as at a kink": {"50 to 150 °C": "no growth of ScSi, with solid SiC favoured", "175 °C": "no growth of ScSi, with solid C favoured", "200 °C": "no growth of ScSi, with solid SiC favoured", "225 to 450 °C": "no growth of ScSi, with solid C favoured", "475 to 500 °C": "self-limited growth, with solid C favoured", "525 °C": "self-limited growth, with solid ScN favoured", "550 to 650 °C": "self-limited growth, with solid C favoured"}}, "one_simulated_cycle": {"about": "Cycle 47 of rev-vdW-DF2's simulation at 450 °C, on each nm². Only the largest amounts are given.", "doses": [{"dose": "Sc(Me-amd)3", "gases_given_off_less_taken_up": {"H2(g)": 1.3, "HCN(g)": 0.55, "Sc(Me-amd)3(g)": -0.24, "N2(g)": 0.089, "C2H2(g)": 0.014}, "left_after_its_purge": {"Cl*": 6.3, "N*": 5.4, "C2*": 0.83, "Sc(CH3NC(CH3)NCH2)(Me-amd)*": 0.7, "C*": 0.085, "CN*": 0.051}, "change_in_solids": {"ScSi(s)": -0.065, "Sc5Si3(s)": 0.022}}, {"dose": "SiHCl3", "gases_given_off_less_taken_up": {"SiHCl3(g)": -2900, "SiCl2(g)": 2900, "HCl(g)": 2900, "H2(g)": 2.3, "SiCl4(g)": 1.5, "HCN(g)": 0.22, "N2(g)": 0.16}, "left_after_its_purge": {"Cl*": 6.8, "N*": 5.2, "C2*": 1.1, "Sc(CH3NC(CH3)NCH2)(Me-amd)*": 0.6, "CN*": 0.11, "C*": 0.086}, "change_in_solids": {"ScSi(s)": 0.33, "Sc5Si3(s)": -0.047}}, {"dose": "H2", "gases_given_off_less_taken_up": {"C2H2(g)": 0.87, "H2(g)": -0.73, "HCl(g)": 0.53, "CH4(g)": 0.084, "C2H4(g)": 0.061, "HCN(g)": 0.059, "N2(g)": 0.054}, "left_after_its_purge": {"Cl*": 6.3, "N*": 5.3, "Sc(CH3NC(CH3)NCH2)(Me-amd)*": 0.52, "C2*": 0.41, "CN*": 0.17}, "change_in_solids": {"ScSi(s)": -0.046, "Sc5Si3(s)": 0.026}}]}, "simulated_window_up_to_400_°C": {"rev-vdW-DF2": "none", "r²SCAN+rVV10": "none", "optB88-vdW": "none", "RPBE": "none", "agreement": "No functional has one.", "rev-vdW-DF2, if every adsorbate crowds every other": "none", "rev-vdW-DF2, if the steps whose tops weren't found have no barrier": "none", "rev-vdW-DF2, if a metal atom can join or leave the film with one halogen, as at a kink": "none"}}